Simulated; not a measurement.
{"formula": "NiCu", "space_group": "I4_1/amd", "property": "magnetic moments under pressure", "method": {"name": "r²SCAN, from cells of slightly less and more volume with the shape and atoms relaxed, at 0 K", "program": "dft", "known_error": "In our tests of r²SCAN on three strongly magnetic metals, the net moment's fall with pressure was within 12% of the measured one in two of them, but three times too small in YFe₂, and in 29 crystals whose d ln m/d ln V was 1 or more, another meta-GGA found no magnetic order in half, and typically differed by a factor of two in the rest."}, "notes": ["The remaining notes are on the crystal's structure and ground state.", "r²SCAN can give a metal moments that are too large, or that the real one lacks, and can choose the wrong order."], "caution": "The crystal's structure or ground state is in some doubt; see the notes after the results.", "structure": {"origin_choice": 2, "cell": {"a": 3.544, "c": 6.956}, "sites": [["Ni", "4a", 0, 0.75, 0.125], ["Cu", "4b", 0, 0.25, 0.375]], "relaxed_in": "r²SCAN", "starting_structure": "a calculated one from the Alexandria database"}, "values": {"log_moment_slope_with_log_volume": 2.25, "hydrostatic_bulk_modulus_GPa": 189}, "ground_state": {"method": "r²SCAN", "program": "dft", "energy_above_hull_meV_per_atom": 62, "magnetic_order": "ferromagnetic", "kind_of_order_is_decided_in_this_method": false}, "notes_on_the_results": {"notes": ["With 2% less and more volume (steps of 0.02 in ln V), and the shape and atoms relaxed, in the same magnetic order, the pressure changes by +3.96 and −3.59 GPa, which is a bulk modulus of 189 GPa. Each 1% of volume changes a by 0.34% and c by 0.32%.", "The integral of the spin density's size, which is 0.31 μB per atom, changes by −4.72% when squeezed and by +4.28% when stretched, so d ln m/d ln V is 2.25. The net moment changes by −0.022 and +0.020 μB per formula unit.", "The remaining notes are on the crystal's structure and ground state.", "Another structure of this formula, one from the Materials Project in space group R-3m, lies 23 meV per atom below the crystal.", "The magnetic order is undecided, since the lowest states are too close to rank with confidence."]}, "run_times": {"this_property": ["r²SCAN relaxation in a fixed cell, 7 runs (4 atoms, 4,800 k-points, spin-polarised, 1 step): 10 to 14 s each on 16 vCPUs (AMD EPYC), summing to 83 s."]}}